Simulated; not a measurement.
{"formula": "Cu2InAl3", "space_group": "P-4m2", "property": "optical response and colour of a metal", "method": {"name": "r²SCAN", "program": "dft", "known_error": "In our tests on 21 metals, its reflectance near 633 nm missed the measured one by 4 percentage points in the median, but by 19 to 28 in copper, TiN and AuAl₂, and in an earlier test by 38 in VN."}, "notes": ["The spectrum is that of independent particles, without local fields or spin–orbit coupling. The free electrons' damping isn't calculated, but taken as 0.1 eV. The transitions between bands are smeared by 0.1 eV, and their lifetimes, which would smooth peaks and dips, are left out.", "A reflectance is a flat surface's at normal incidence, and the colour is that of its mirror reflection in daylight. They and ε are means over polarisations. The film is free-standing and has that mean ε, and the sunlight is AM1.5G. The sphere is far smaller than the wavelength, and a value for a range is a mean over photon energy. The dip is the lowest clear local minimum from 390 to 750 nm, and its place is only rough.", "r²SCAN puts the filled d bands of Cu too high, so any transitions from them begin too low, in a true metal by some tenths of an eV.", "The lowest plasmon is taken as the first energy at which ε₁ rises through zero with an ε₂ under 2, or under 5 if that zero is sharp. The strongest peak of energy loss can lie far higher. Over 8 eV ε₁ often grazes zero, so the plasmon can be many eV wide, and another zero could have counted. Its energy hasn't been tested against measurement."], "values": {"unscreened_plasma_energy_of_free_electrons_eV": 7.79, "least_unscreened_plasma_energy_over_polarisations_eV": 7.4, "polarisation_of_plasmon_and_onset": "none, as they are those of the mean ε", "lowest_plasmon_eV": 14.36, "interband_onset_eV": null, "reflectance_percent": {"450 nm": 70, "550 nm": 48, "633 nm": 36, "650 nm": 37}, "permittivity_at_633_nm": {"ε1": 3.3, "ε2": 9.2}, "dip_in_reflectance": {"wavelength_nm": 630, "reflectance_percent": 36}, "interband_ε2": {"0.5 eV": 51, "0.75 eV": 19, "1 eV": 7.2, "1.25 eV": 4.9, "1.5 eV": 5.5, "2 eV": 8.9, "3 eV": 20, "5 eV": 4.6}, "colour_CIELAB": {"L*": 74, "a*": -4, "b*": -21, "C*": 22}, "sunlight_absorbed_by_an_opaque_piece_percent": 30, "daylight_through_a_10_nm_film_percent": 25, "width_of_hyperbolic_range_eV": 0.0, "absorption_of_a_small_sphere_in_water_um2_per_um3": {"400 to 700 nm": 9.8, "700 to 1350 nm": 6.5}, "mean_interband_ε2_from_800_to_2500_nm": 14}, "structure": {"cell": {"a": 4.153, "c": 5.89}, "sites": [["Cu", "2g", 0, 0.5, 0.2661], ["In", "1a", 0, 0, 0], ["Al", "1b", 0.5, 0.5, 0], ["Al", "1c", 0.5, 0.5, 0.5], ["Al", "1d", 0, 0, 0.5]], "relaxed_in": "r²SCAN", "starting_structure": "a calculated one from the Open Quantum Materials Database"}, "ground_state": {"method": "r²SCAN", "program": "dft", "energy_above_hull_meV_per_atom": 53, "magnetic_order": "none"}, "notes_on_the_results": {"notes": ["The free electrons' plasma energy is 7.79 eV (8.0 across c and 7.4 along c). The mean ε₁ first rises through zero at 1.86 eV, but with an ε₂ of 8.4 that is too damped to count as a plasmon. The lowest zero that is sharp, or has little loss, is the plasmon at 14.36 eV.", "Up to 8 eV, the mean ε₂ of the transitions between bands has a local peak of 41 at 2.6 eV. It is already over 1 at 0.3 eV, the lowest energy that is looked at, so no onset is given. A clear window, in which it stays under 1 just above the plasmon, is looked for only where the plasmon lies under 5 eV.", "Between 0.5 and 5 eV, a small sphere of it in water absorbs with its most prominent peak at 1.77 eV, where its cross-section for each volume is 24 μm² per μm³ and ε is −3.3 + 7.9i. By 5 eV that cross-section has risen further, to 88. The sphere's plasmon needs ε₁ near −3.5 and a small ε₂."]}, "run_times": {"this_property": ["r²SCAN single point with independent-particle optics (6 atoms, 576 k-points, 62 bands, k·p interpolation between the k-points): 38 s on 4 vCPUs (AMD EPYC)."]}}